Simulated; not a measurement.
{"formula": "Mg2TeSe", "space_group": "I-42d", "property": "point defect", "of": {"defect": "Li on Mg's site"}, "method": {"name": "HSE06 supercell at one k-point, with the atoms held where r²SCAN+rVV10 left them after a search in PBEsol, and corrected for its size", "program": "VASP 6.6.1, with our DFT code for the band gap and the permittivities, and pydefect 0.10.1 for the correction", "known_error": "Only two deep acceptors' levels were checked, which were 0.06 and 0.13 eV deeper than measured; it binds localised holes less deeply than our study in r²SCAN, by up to 2 eV in the widest gaps."}, "notes": ["Charges from +1 to −1 were calculated, in a supercell of 48 atoms whose images lie 11.6 Å apart. There, at one mean-value k-point, away from Γ, VASP relaxed eight defect structures with PBEsol, and then, with r²SCAN+rVV10, the best at each charge that the defect held. A relaxation stops, often at its first step in the second functional, once it is predicted to gain under 4 meV more in the first or 8 meV in the second, and that gain is counted. One that runs out of steps may have up to 50 meV left. The size correction (after Kumagai and Oba) uses a static permittivity of 7.0 to 7.1 by axis.", "This Li has no valence electron left to give once the defect's charge is −1, so at +1 the further holes are on the host's atoms. Only the nearest neighbours are listed, so longer bonds may be left out.", "The remaining notes are on the crystal's structure and ground state.", "The gap in r²SCAN+rVV10 is typically 20 to 30% too narrow, by our tests.", "With spin–orbit coupling a gap in r²SCAN+rVV10 is usually too narrow, so it needn't be nearer the real one than the gap without."], "caution": "Some of these results are doubtful; see the notes after them.", "values": {"host_band_gap_eV": 3.27, "stable_charges": [1, -1], "further_charges_may_be_stable": true, "transition_levels": [{"charges": "+1/-1", "above_valence_band_eV": 0.69, "below_conduction_band_eV": 2.58}]}, "structure": {"cell": {"a": 6.189, "c": 12.314}, "sites": [["Mg", "8d", 0.2773, 0.25, 0.125], ["Te", "4a", 0, 0, 0], ["Se", "4b", 0, 0, 0.5]], "relaxed_in": "r²SCAN+rVV10", "starting_structure": "a calculated one from the Alexandria database"}, "ground_state": {"method": "r²SCAN+rVV10", "program": "our DFT code", "energy_above_hull_meV_per_atom": 22, "magnetic_order": "none"}, "notes_on_the_results": {"notes": ["VASP then ran HSE06 on four of the defect's structures and on the perfect cell, with the atoms held. Those are the states that were stable in r²SCAN or might become so, and the hybrid hasn't tested any other charge. The valence-band top is the perfect cell's highest level, moved by r²SCAN's step from its k-point to the true top, and the gap of 3.3 eV is HSE06's by our DFT code. These values leave out spin–orbit coupling, which narrows the ground state's gap by 0.17 eV.", "As the Fermi level rises through the gap, the defect's charge goes from +1 to −1. (+1/−1) lies 0.69 eV above the valence-band top and 2.58 eV below the conduction-band bottom. It takes more than one electron at once, but there the charge 0 lies 0.08 eV higher, so near that a negative U isn't shown.", "Counting from the valence-band top, the study from r²SCAN+rVV10's energies, in the same gap, has (+1/0) unsettled at 0.15 eV; (0/−1) at 1.05 eV. That study's energy at a charge of 0 isn't plain r²SCAN's, whose self-interaction tends to spread a carrier. The trapped hole's energy is taken from its orbital, as calculated in the same structure without that carrier.", "At a charge of −1, it has 2 Se at 2.54 Å and 2 Te at 2.74 Å, where Mg had 2 Se at 2.58 Å and 2 Te at 2.78 Å. At a charge of +1, it has 2 Se at 2.42 Å and 2 Te at 2.77 to 2.95 Å, where Mg had 2 Se at 2.58 Å and 2 Te at 2.78 Å, and lies 0.7 Å off the site, and 2 Te atoms have moved 0.7 to 0.9 Å off their sites, and two Te have formed a bond of 2.81 Å.", "With self-interaction taken out, the study in r²SCAN traps a hole 1.05 eV from the valence-band top, at a charge of 0. Methods can differ by half an eV or more on such a carrier, even on one structure.", "HSE06 often makes so wide a gap too narrow, by a few tenths of an eV or, in the widest, by over 2 eV, so levels may lie further from one edge or both than is given, and one just inside the true gap may be missed.", "The remaining notes are on the crystal's structure and ground state.", "An estimate puts this formula's other structure higher. It rests on a stored DFT result in our DFT code's r²SCAN, shifted by a fit to the scale of our DFT code's r²SCAN+rVV10. Only the shift depends on a structure that a learned potential relaxed."]}, "run_times": {"this_property": ["Our DFT code, r²SCAN single point, 2 runs (8 atoms): 7 s (36 k-points) and 9 s (144 k-points) on 4 vCPUs (AMD EPYC).", "Our DFT code, r²SCAN single point with band energies, 3 runs (8 atoms): from 10 s (36 k-points, bands at 9 k-points) to 12 s (36 k-points, bands at 49 k-points) on 4 vCPUs (AMD EPYC), summing to 33 s.", "Our DFT code, HSE06 single point with band energies (8 atoms, 3×3×3 k-mesh, bands at 2 k-points): 22 s on 16 vCPUs (AMD EPYC).", "Our DFT code, r²SCAN DFPT Γ-point phonons, permittivity and Born charges with their ground state (8 atoms, 36 k-points, further k-points of its own for the field's response): 87 s on 4 vCPUs (AMD EPYC).", "pydefect, finite-size charge corrections, 16 runs: 2 to 3 s each on 4 vCPUs (AMD EPYC), summing to 41 s.", "Its runs, timed or not, include those on the perfect crystal, and the semilocal search for the defect's structures."]}}